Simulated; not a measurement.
{"formula": "Ag2HgSnI6", "space_group": "P1", "property": "Mössbauer parameters", "of": {"nucleus": "119Sn"}, "method": {"name": "r²SCAN+rVV10", "program": "dft", "known_error": "In our tests its isomer shifts missed 27 measured ones by 0.12 mm/s on average, and its splittings were typically a quarter off, and too large for tin(II)."}, "notes": ["The parameters are for atoms at rest. Velocities are for the γ ray of 23.87 keV. The splitting has the sign of eQVzz, for the excited level's tabulated quadrupole moment Q of −132 mb (Stone, IAEA, INDC(NDS)-0833, 2021).", "The isomer shift is against CaSnO₃ or SnO₂, from the density at the nucleus by a straight line that is fitted to the measured shifts of 27 sites. How well it ranks similar crystals hasn't been tested.", "Spin–orbit coupling is left out, which can move the gradients at and beside Hg, Sn and I. In our tests it moved some heavy elements' by next to nothing, and Bi's in Bi₂Se₃ by over half.", "The remaining notes are on the crystal's structure and ground state.", "r²SCAN+rVV10 puts Cu's and Ag's filled d levels too high, so such a compound's gap is typically 1 to 2 eV too narrow, and can close."], "caution": "The crystal's structure or ground state is in some doubt; see the notes after the results.", "structure": {"cell": {"a": 7.43, "b": 7.811, "c": 7.798, "alpha": 60.38, "beta": 69.15, "gamma": 80.21}, "sites": [["Ag", "1a", 0, 0, 0], ["Ag", "1a", 0.2107, 0.659, 0.6058], ["Hg", "1a", 0.7431, 0.6624, 0.7622], ["Sn", "1a", 0.9744, 0.3276, 0.3568], ["I", "1a", 0.2073, 1.0124, 0.2554], ["I", "1a", 0.2267, 0.6644, 0.9531], ["I", "1a", 0.2344, 0.3075, 0.5955], ["I", "1a", 0.6927, 0.6958, 0.4137], ["I", "1a", 0.7161, 0.2999, 0.1027], ["I", "1a", 0.71, 0.9965, 0.805]], "relaxed_in": "r²SCAN+rVV10", "starting_structure": "a calculated one from the Alexandria database"}, "values": {"sites": {"Sn": {"isomer_shift_mm_per_s": 3.98, "quadrupole_splitting_mm_per_s": -0.16, "Vzz_1e21_V_per_m2": 1.77, "asymmetry": 0.7, "Vzz_axis": "towards a neighbouring I"}}}, "ground_state": {"method": "r²SCAN+rVV10", "program": "dft", "energy_above_hull_meV_per_atom": 29, "magnetic_order": "none"}, "notes_on_the_results": {"notes": ["By Löwdin's projections, Sn's valence shell holds 1.97 s and 1.70 p electrons, of which the p orbital along the axis of Vzz holds 0.56 electrons, and the two across it 0.57 each on average. These counts move charge from anions to cations, so they compare only between sites with like neighbours, and to about 0.03 electron. In our tests an imbalance of under 0.2 electron followed the gradient poorly. In a few test crystals an s electron was worth about +3.6 mm/s of shift, and a p electron −0.4.", "The remaining notes are on the crystal's structure and ground state.", "The crystal's relaxation moved far from the starting structure."]}, "run_times": {"this_property": ["r²SCAN+rVV10 single point with electric field gradients (10 atoms, 5×5×5 k-mesh): 43 s on 16 vCPUs (Intel Xeon).", "r²SCAN+rVV10 single point (10 atoms, 5×5×5 k-mesh): 44 s on 16 vCPUs (Intel Xeon).", "Together these used 23 vCPU-minutes."]}}